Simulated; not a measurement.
{"formula": "ZnSO4", "space_group": "Pnma", "property": "pair of antisites", "of": {"defect": "O and S on each other's sites", "charge": 0}, "method": {"name": "r²SCAN supercell, relaxed in a fixed cell", "program": "dft", "known_error": "It wasn't checked against measurement; in our tests larger cells changed it by up to 0.52 eV, and may change it by more where the two atoms aren't neighbours or leave their sites."}, "notes": ["Two nearby atoms of unlike elements, from among O and S, were exchanged in a supercell of 96 atoms that repeats every 10.9 Å, and all atoms were relaxed in the fixed cell.", "Only the neutral defect was calculated, though in a crystal with a gap a charged one may cost less.", "An element's sites are numbered in the order in which the structure lists them.", "The remaining notes are on the crystal's structure and ground state.", "The gap in r²SCAN is typically 20 to 30% too narrow, by our tests."], "values": {"energy_to_exchange_two_nearby_atoms_eV": 9.65}, "structure": {"cell": {"a": 8.615, "b": 6.678, "c": 4.763}, "sites": [["Zn", "4a", 0, 0, 0], ["S", "4c", 0.1785, 0.25, 0.4709], ["O", "4c", 0.1261, 0.25, 0.7676], ["O", "4c", 0.353, 0.25, 0.453], ["O", "8d", 0.125, 0.0663, 0.3331]], "relaxed_in": "r²SCAN", "starting_structure": "a measured one from the Crystallography Open Database"}, "ground_state": {"method": "r²SCAN", "program": "dft", "energy_above_hull_meV_per_atom": 0, "magnetic_order": "none"}, "notes_on_the_results": {"notes": ["The cheapest pair is O3–S (1.47 Å), whose exchange takes 9.65 eV.", "The mean distance to the atoms that were nearest to each site goes from 1.47 to 1.83 Å with S on O3's site (1 O) and from 1.48 to 1.76 Å with O on S's site (3 O and 1 S, which end at 1.39 to 2.39 Å). Those atoms are each site's nearest before the swap, and needn't be so afterwards. The distances that shorten by 0.4 Å or more, to under 3.6 Å, are 1 O–S from 2.39 to 1.52 Å, 1 O–S from 3.33 to 2.87 Å, 1 O–Zn from 4.09 to 3.30 Å, 1 O–S from 4.06 to 3.18 Å, 1 O–O from 3.06 to 2.57 Å, 1 O–S from 4.05 to 3.44 Å and 8 more, which may include new bonds. In all, 3 O move by 0.6 to 1.1 Å.", "The crystal's gap in r²SCAN is 4.84 eV, and the swap leaves 2.0 electrons in it, about 0.7 eV above the valence band, and 2.0 electrons in it, about 1.2 eV above the valence band, and 2.0 empty states in it, about 3.7 eV above the valence band.", "The swap is set against the supercell relaxed without it, which lies 0.07 eV under the undistorted crystal. A learned potential (PET-OMat) gave DFT its first guess, and found no other low minimum by pushing the atoms around this pair, leaving aside any in which it goes back. Further pairs were relaxed only with that potential, which puts O2–S (1.51 Å) and O1–S (1.48 Å) higher, though it can misrank them. The relaxation kept any symmetry that the pair has, which may be all that stops its atoms from going back."]}, "run_times": {"this_property": ["The learned potential PET-OMat, relaxations of a supercell with an antisite pair (96 atoms, 3 defect positions): 5.6 min on 16 vCPUs (AMD EPYC).", "r²SCAN relaxation in a fixed cell, 2 runs (96 atoms, 9 k-points): 50 s (8 steps) and 50 s (6 steps) on 16 vCPUs (AMD EPYC).", "r²SCAN single point, 4 runs (96 atoms): from 34 s (16 k-points) to 53 s (9 k-points, spin-polarised) on 16 vCPUs (AMD EPYC), summing to 2.8 min.", "r²SCAN single point, 2 runs (24 atoms): 10 s (36 k-points) and 15 s (64 k-points) on 4 vCPUs (AMD EPYC).", "Together these used 2.7 vCPU-hours.", "Its runs, timed or not, include those on the perfect crystal."]}}